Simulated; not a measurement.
{"formula": "Rb6CdBr8", "space_group": "Fm-3m", "property": "Bader charges", "method": {"name": "r²SCAN+rVV10, with Bader's analysis of the density", "program": "our DFT code", "known_error": "In our tests on over 100 crystals, our DFT code's and VASP's mean charges of an element differed by 0.01 e in the median, and by about 0.3 e at most, in perchlorates, where our DFT code's match a calculation with all the electrons."}, "notes": ["Sites are numbered by element in the order of the structure's list, and are given only where an element's atoms differ by 0.05 e or more.", "A Bader charge is not an oxidation state: in a salt it's usually smaller, and in an alloy it also counts how the atoms share the space.", "Our own script averages the atoms' charges, and gives any maximum of the density on a bond between two like atoms of a non-metal or metalloid to those atoms.", "The remaining notes are on the crystal's structure and ground state.", "The gap of a halide in r²SCAN+rVV10 is typically 25 to 35% too narrow, by our tests."], "values": {"mean_charges_e": {"Rb": 0.84, "Cd": 1.11, "Br": -0.77}, "charges_of_unlike_sites_e": {"Br1": -0.83, "Br2": -0.75}, "mean_basin_volumes_Å3": {"Rb": 29.0, "Cd": 17.6, "Br": 44.0}}, "structure": {"cell": {"a": 13.507}, "sites": [["Rb", "24d", 0, 0.25, 0.25], ["Cd", "4a", 0, 0, 0], ["Br", "8c", 0.25, 0.25, 0.25], ["Br", "24e", 0.2091, 0, 0]], "relaxed_in": "r²SCAN+rVV10", "starting_structure": "a calculated one, made by putting other elements into a structure from the Materials Project or the Crystallography Open Database and relaxing it with the learned potential PET-OMat"}, "ground_state": {"method": "r²SCAN+rVV10", "program": "our DFT code", "energy_above_hull_meV_per_atom": 37, "magnetic_order": "none"}, "notes_on_the_results": {"notes": ["The basins leave out 12% of the cell, where the density is under 0.001 electrons per bohr³."]}, "run_times": {"this_property": ["Our DFT code, r²SCAN+rVV10 single point with Bader charges (15 atoms, 4×4×4 k-mesh): 37 s on 4 vCPUs (Intel Xeon)."]}}